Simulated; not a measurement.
{"formula": "CuMgSi2O6", "space_group": "C2/c", "property": "relaxed structure and formation energy", "method": {"name": "r²SCAN", "program": "dft", "known_error": "On oxides and halides in our tests, it missed measured formation enthalpies by 0.07 eV per atom and volumes by 1% on average. Its competing phases and elements may have used any of our builds. Put on one zero, their energies agreed within 0.13 meV per atom in nine of ten, but about one magnetic run in fifty ended in another state."}, "notes": ["The hull is built from a list of measured and predicted phases of these elements, in the same method. Most of those were relaxed by a learned potential and then loosely by DFT, which in a few left the potential's cell as it was.", "In our tests the cohesive energies of 22 transition metals missed by 0.4 eV per atom on average, and a compound carries its elements' errors in proportion.", "A label such as O1 counts that element's sites, in the structure's order.", "The formation energy is relative to fcc Cu, hcp Mg, diamond Si and O₂ molecules.", "Its gap is called direct or indirect in the zone of the magnetic cell, which is twice as large as the crystal's primitive cell and folds its bands.", "r²SCAN can choose the wrong magnetic order, or give one to a crystal that really has none."], "caution": "Some of these results are doubtful; see the notes after them.", "values": {"formation_energy_eV_per_atom": -2.531, "energy_above_hull_meV_per_atom": 64, "cohesive_energy_eV_per_atom": 5.73, "band_gap_eV": 1.12, "gap_is_direct": false, "least_direct_gap_eV": 1.14, "density_g_per_cm3": 3.87, "volume_Å3_per_atom": 10.3, "magnetic_order": "antiferromagnetic", "kind_of_order_is_decided_in_this_method": true, "net_moment_μB_per_formula_unit": 0.0, "dimensions_of_bonding": 3, "is_polar": false, "nearest_neighbours_Å": {"Si–O": 1.58, "Cu–O": 1.93, "Mg–O": 1.96}, "neighbours": {"Cu": "6 O (2 at 1.93, 2 at 2.12 and 2 at 2.28 Å) [CuO₆ octahedron, uneven bonds, angles 76 to 100°]", "Mg": "6 O (2 at 1.96, 2 at 2.09 and 2 at 2.41 Å) [MgO₆ octahedron, uneven bonds, angles 85 to 97°]", "Si": "4 O at 1.58 to 1.67 Å [SiO₄ tetrahedron, angles 107 to 115°]", "O1": "1 Si at 1.63 Å, 2 Cu at 1.93 and 2.28 Å and 1 Mg at 2.09 Å", "O2": "1 Si at 1.58 Å, 1 Mg at 1.96 Å and 1 Cu at 2.12 Å", "O3": "2 Si at 1.66 and 1.67 Å (125° apart) and 1 Mg at 2.41 Å"}, "shortest_distances_of_other_pairs_Å": {"Cu–Mg": 2.9, "Si–Si": 2.96, "Cu–Cu": 3.06, "Cu–Si": 3.14, "Mg–Si": 3.18}, "lowest_mixture_of_other_formulas": [{"formula": "MgSiO3", "space_group": "P2_1/c", "share_of_atoms": 0.5, "formation_energy_eV_per_atom": -3.069, "structure_is_from": "the Materials Project"}, {"formula": "SiO2", "space_group": "P3_221", "share_of_atoms": 0.3, "formation_energy_eV_per_atom": -3.021, "structure_is_from": "the Materials Project"}, {"formula": "CuO", "space_group": "C2/c", "share_of_atoms": 0.2, "formation_energy_eV_per_atom": -0.771, "structure_is_from": "the Materials Project"}], "energy_above_that_mixture_meV_per_atom": 64}, "structure": {"cell": {"a": 9.467, "b": 9.096, "c": 4.936, "beta": 104.25}, "sites": [["Cu", "4e", 0, 0.0995, 0.25], ["Mg", "4e", 0, 0.7324, 0.25], ["Si", "8f", 0.203, 0.4106, 0.2961], ["O", "8f", 0.1193, 0.0976, 0.6273], ["O", "8f", 0.1224, 0.2723, 0.1334], ["O", "8f", 0.1518, 0.4431, 0.5897]], "relaxed_in": "r²SCAN", "before_relaxation": {"source": "a calculated one from the Alexandria database", "space_group": "C2/c", "cell": {"a": 10.274, "b": 9.416, "c": 5.356, "beta": 113.65}, "sites": [["Cu", "4e", 0, 0.1239, 0.25], ["Mg", "4e", 0, 0.7727, 0.25], ["Si", "8f", 0.2055, 0.4127, 0.2439], ["O", "8f", 0.1194, 0.1001, 0.6295], ["O", "8f", 0.1239, 0.2642, 0.1303], ["O", "8f", 0.1577, 0.4797, 0.4778]]}}, "notes_on_the_results": {"notes": ["DFT reaches this structure both by itself and after a learned potential has taken the relaxation's first steps. No distortion of lower symmetry was looked for, except any that an order of spins or orbitals brings, so the crystal may be unstable against one.", "In a separate calculation of its elastic constants at 0 K, a strain lowered the structure's energy, so it came out mechanically unstable. These values are for it undistorted.", "The crystal's relaxation moved far from the starting structure.", "Through its 6 O, Cu shares edges with 2 Cu and 3 Mg, and corners with 6 Si. Through its 6 O, Mg shares edges with 3 Cu, and corners with 8 Si. Through its 4 O, Si shares corners with 3 Cu, 4 Mg and 2 Si (Si–O–Si 125°).", "Another structure of this formula, one from the Materials Project in space group Pbca, lies 42 meV per atom below the crystal. That structure has a formation energy of −2.572 eV per atom and 10.6 Å³ per atom, and is listed with 80 atoms in its primitive cell. On its own mesh of k-points, that structure's gap is 1.5 eV in r²SCAN (a full calculation may find another magnetic order, and a gap that differs by about 1 eV).", "Without a U, the gap in r²SCAN of a compound with moments on an open d shell can be several times too narrow."]}, "run_times": {"relaxation_and_ground_state": ["The learned potential PET-MAD, first guess at the structure, which DFT may not use (20 atoms): 13 s on 4 vCPUs (Intel Xeon).", "r²SCAN single point, 3 runs (20 atoms): from 10 s (90 k-points, light settings) to 25 s (40 k-points, spin-polarised) on 4 vCPUs (Intel Xeon), summing to 49 s.", "r²SCAN single point, 23 runs (spin-polarised): from 7 s (20 atoms, 90 k-points, light settings) to 41 s (40 atoms, 72 k-points, light settings) on 16 vCPUs, summing to 7.6 min.", "r²SCAN relaxation, 3 runs (20 atoms, spin-polarised): from 8 s (48 k-points, 2 steps) to 43 s (90 k-points, 6 steps) on 16 vCPUs, summing to 62 s.", "r²SCAN single point with band energies, 2 runs (40 atoms, 96 k-points, spin-polarised): 38 s (bands at 11 k-points) and 95 s (bands at 74 k-points) on 16 vCPUs (Intel Xeon).", "Together these used 3.0 vCPU-hours."]}}